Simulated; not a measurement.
{"formula": "Ni(HSeO3)2·4H2O", "space_group": "C2/c", "property": "electric field gradients and quadrupole couplings", "method": {"name": "r²SCAN+U+rVV10 (U = 2.4 eV on Ni)", "program": "our DFT code", "known_error": "In our tests on 74 crystals, none a known magnet or with a U, 83 quadrupole couplings lay typically 10% from the measured ones, but small ones can be far off, and in four salts with nearly degenerate d orbitals Fe's Mössbauer splittings were mostly 1.6 to 3 times too large."}, "notes": ["The gradients are for atoms at rest. Vzz is the tensor's principal value of largest size. A coupling is the size of eQVzz/h, for the isotope's tabulated quadrupole moment Q (Stone, IAEA, INDC(NDS)-0833, 2021). A site's number counts its element's sites in the structure's order.", "The gradient at Ni is less sure than the known error says. In our repeats of gradients over 0.3 × 10²¹ V/m² that passed our other checks, our DFT code's and VASP's sizes differed by over a quarter at 17 of 48 sites of Ni and 12 of 44 of Ir, against 4% of all others.", "The gradients are those of the magnetic state, whose order, uneven filling of the orbitals or slight distortion can give a site a gradient or an asymmetry that the structure's symmetry forbids. Where it makes a site's atoms differ, the largest is given. An NQR line leaves out the hyperfine field of that order, which would split it.", "Our tests had no ²H. Where water or a CH₃, NH₃ or NH₄ group turns, a measured coupling is an average, and can be far smaller.", "The remaining notes are on the crystal's structure and ground state.", "In our tests on oxides of divalent Mn or Ni, the gap in r²SCAN with a U was mostly too narrow, by up to 1.8 eV.", "r²SCAN+U+rVV10 can choose the wrong magnetic order, or give one to a crystal that really has none."], "caution": "Some of these results are doubtful; see the notes after them.", "structure": {"cell": {"a": 14.438, "b": 7.378, "c": 10.878, "beta": 126.67}, "sites": [["Ni", "4e", 0, 0.0315, 0.25], ["H", "8f", 0.0598, 0.3802, 0.3343], ["H", "8f", 0.0619, 0.3178, 0.8333], ["H", "8f", 0.175, 0.4315, 0.0659], ["H", "8f", 0.1812, 0.2293, 0.23], ["H", "8f", 0.2315, 0.4871, 0.9845], ["Se", "8f", 0.1346, 0.1327, 0.6087], ["O", "4e", 0, 0.3033, 0.25], ["O", "4e", 0, 0.7587, 0.25], ["O", "8f", 0.1102, 0.0421, 0.1855], ["O", "8f", 0.1408, 0.0302, 0.4762], ["O", "8f", 0.1565, 0.4689, 0.9671], ["O", "8f", 0.2138, 0.3548, 0.2433]], "relaxed_in": "r²SCAN+U+rVV10 (U = 2.4 eV on Ni)", "starting_structure": "a calculated one from the Materials Project"}, "values": {"sites": {"Ni": {"Vzz_1e21_V_per_m2": -2.41, "asymmetry": 0.69, "isotope": "61Ni", "quadrupole_coupling_size_MHz": 9.43, "highest_NQR_line_MHz": 5.08}, "H1": {"Vzz_1e21_V_per_m2": 3.29, "asymmetry": 0.16, "isotope": "2H", "quadrupole_coupling_size_MHz": 0.228, "highest_NQR_line_MHz": 0.18}, "H2": {"Vzz_1e21_V_per_m2": 3.11, "asymmetry": 0.14, "isotope": "2H", "quadrupole_coupling_size_MHz": 0.215, "highest_NQR_line_MHz": 0.169}, "H3": {"Vzz_1e21_V_per_m2": 3.44, "asymmetry": 0.11, "isotope": "2H", "quadrupole_coupling_size_MHz": 0.238, "highest_NQR_line_MHz": 0.185}, "H4": {"Vzz_1e21_V_per_m2": 2.54, "asymmetry": 0.14, "isotope": "2H", "quadrupole_coupling_size_MHz": 0.175, "highest_NQR_line_MHz": 0.138}, "H5": {"Vzz_1e21_V_per_m2": 3.04, "asymmetry": 0.14, "isotope": "2H", "quadrupole_coupling_size_MHz": 0.21, "highest_NQR_line_MHz": 0.165}, "Se": {"Vzz_1e21_V_per_m2": -36.2, "asymmetry": 0.35}, "O1": {"Vzz_1e21_V_per_m2": -14.7, "asymmetry": 0.58, "Vzz_axis": "at 90° to the line to its nearest atom, an H", "isotope": "17O", "quadrupole_coupling_size_MHz": 9.09, "highest_NQR_line_MHz": 2.58}, "O2": {"Vzz_1e21_V_per_m2": -13.7, "asymmetry": 0.63, "Vzz_axis": "at 90° to the line to its nearest atom, an H", "isotope": "17O", "quadrupole_coupling_size_MHz": 8.47, "highest_NQR_line_MHz": 2.38}, "O3": {"Vzz_1e21_V_per_m2": 14.2, "asymmetry": 0.2, "Vzz_axis": "towards a neighbouring Se", "isotope": "17O", "quadrupole_coupling_size_MHz": 8.81, "highest_NQR_line_MHz": 2.62}, "O4": {"Vzz_1e21_V_per_m2": 14.2, "asymmetry": 0.34, "Vzz_axis": "towards a neighbouring Se", "isotope": "17O", "quadrupole_coupling_size_MHz": 8.79, "highest_NQR_line_MHz": 2.58}, "O5": {"Vzz_1e21_V_per_m2": -11.9, "asymmetry": 0.82, "Vzz_axis": "at 90° to the line to its nearest atom, an H", "isotope": "17O", "quadrupole_coupling_size_MHz": 7.39, "highest_NQR_line_MHz": 2.01}, "O6": {"Vzz_1e21_V_per_m2": -12.9, "asymmetry": 0.96, "Vzz_axis": "at 87° to the line to its nearest atom, an H", "isotope": "17O", "quadrupole_coupling_size_MHz": 7.98, "highest_NQR_line_MHz": 2.13}}}, "ground_state": {"method": "r²SCAN+U+rVV10", "program": "our DFT code", "energy_above_hull_meV_per_atom": 2, "magnetic_order": "antiferromagnetic"}, "notes_on_the_results": {"notes": ["By Löwdin's projections, O1's p orbital along the axis of Vzz holds 1.97 electrons, and the two across it 1.59 each on average; O3's p orbital along the axis of Vzz holds 1.40 electrons, and the two across it 1.80 each on average; O4's p orbital along the axis of Vzz holds 1.40 electrons, and the two across it 1.80 each on average. These counts move charge from anions to cations, so they compare only between sites with like neighbours, and to about 0.03 electron. In our tests such counts followed large changes of a gradient, but not always those of about 10%.", "Where the asymmetry is near 1, Vzz's sign and axis say little."]}, "run_times": {"this_property": ["Our DFT code, r²SCAN+U+rVV10 single point with electric field gradients (46 atoms, 96 k-points, spin-polarised): 2.0 min on 16 vCPUs (AMD EPYC).", "Our DFT code, r²SCAN+U+rVV10 single point (46 atoms, 96 k-points, spin-polarised): 2.4 min on 16 vCPUs (AMD EPYC).", "Together these used 70 vCPU-minutes."]}}